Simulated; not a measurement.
{"formula": "La4N2S3", "space_group": "Pnnm", "property": "Seebeck coefficient against doping and temperature", "of": {"carriers": "electrons"}, "method": {"name": "Boltzmann equation at a constant relaxation time, on r²SCAN's bands with spin–orbit coupling", "program": "The DFT code and BoltzTraP2 26.3.1", "known_error": "In our only tests with gaps over 1 eV in r²SCAN, on three oxides and TiCoSb, whose gaps reach 2.2 eV, it fell short of all 14 measured coefficients, typically by a third. Our checks add no k-points between the lines that a note describes, so a value can occasionally be off by several times what they show, above all where many bands cross near an edge, as in a supercell."}, "notes": ["Each mass is that of one parabolic band with as many electrons and the same conductivity or Seebeck coefficient.", "The values without an axis are for grains of all orientations side by side.", "While one sign of carrier conducts, the coefficient depends on how the relaxation time changes with energy, and not on its length. The second set of values has scattering in proportion to the density of states, which in doped crystals missed measurements by more, nearly always falling short, and sometimes had the wrong sign.", "Doping only moves the Fermi level in the static crystal's bands, which is crude at 10²¹ per cm³. Phonon drag and polarons are left out, and whether the crystal can be so doped or so heated isn't calculated.", "The remaining notes are on the crystal's structure and ground state.", "The gap in r²SCAN is typically 20 to 30% too narrow, by our tests."], "structure": {"cell": {"a": 6.719, "b": 15.664, "c": 4.087}, "sites": [["La", "4g", 0.2197, 0.4349, 0], ["La", "4g", 0.2713, 0.1555, 0], ["N", "4g", 0.1271, 0.5831, 0], ["S", "2a", 0, 0, 0], ["S", "4g", 0.2892, 0.7985, 0]], "relaxed_in": "r²SCAN", "starting_structure": "a calculated one from the Materials Project"}, "values": {"net_doping_per_cm3": [1e+18, 1e+19, 1e+20, 1e+21], "seebeck_coefficient_microvolt_per_K": {"300 K": [-510, -314, -139, -32], "600 K": [-607, -409, -219, -62], "900 K": [-656, -459, -264, -86]}, "seebeck_coefficient_with_scattering_by_density_of_states_microvolt_per_K": {"300 K": [-459, -264, -93, -30], "600 K": [-554, -357, -174, -56], "900 K": [-614, -417, -228, -76]}, "seebeck_coefficient_by_axis_microvolt_per_K": {"a": {"300 K": [-510, -314, -140, -31], "600 K": [-606, -409, -219, -61], "900 K": [-655, -458, -263, -86]}, "b": {"300 K": [-491, -295, -113, null], "600 K": [-568, -370, -178, null], "900 K": [-613, -415, null, null]}, "c": {"300 K": [-541, -346, -174, -38], "600 K": [-648, -450, -256, -71], "900 K": [-687, -491, -293, -96]}}, "conductivity_over_relaxation_time_1e18_per_ohm_m_s": {"300 K": [0.028, 0.28, 2.7, 24], "600 K": [0.026, 0.26, 2.6, 24], "900 K": [0.025, 0.25, 2.5, 23]}, "conductivity_over_relaxation_time_by_axis_1e18_per_ohm_m_s": {"a": {"300 K": [0.043, 0.43, 4.2, 36], "600 K": [0.041, 0.41, 4.0, 36], "900 K": [0.039, 0.39, 3.9, 35]}, "b": {"300 K": [0.026, 0.26, 2.2, null], "600 K": [0.02, 0.19, 1.7, null], "900 K": [0.015, 0.15, null, null]}, "c": {"300 K": [0.014, 0.15, 1.7, 26], "600 K": [0.019, 0.19, 2.0, 26], "900 K": [0.021, 0.21, 2.2, 26]}}, "undoped_seebeck_coefficient_microvolt_per_K": {"900 K": -231}, "undoped_seebeck_coefficient_with_scattering_by_density_of_states_microvolt_per_K": {"900 K": -469}, "undoped_seebeck_coefficient_by_axis_microvolt_per_K": {"a": {"900 K": -333}, "b": {"900 K": -861}, "c": {"900 K": 104}}, "undoped_conductivity_over_relaxation_time_1e18_per_ohm_m_s": {"900 K": 0.0012}, "undoped_conductivity_over_relaxation_time_by_axis_1e18_per_ohm_m_s": {"a": {"900 K": 0.0018}, "b": {"900 K": 0.00049}, "c": {"900 K": 0.0015}}, "undoped_carriers_of_each_sign_per_cm3": {"900 K": 3.1e+16}, "fermi_level_above_the_conduction_band_bottom_eV": {"300 K": [-0.09, -0.03, 0.06, 0.28], "600 K": [-0.23, -0.11, 0.02, 0.28], "900 K": [-0.4, -0.22, -0.03, 0.28]}, "conductivity_mass_in_electron_masses": {"300 K": [1.0, 1.0, 1.0, 1.2], "600 K": [1.1, 1.1, 1.1, 1.2], "900 K": [1.1, 1.1, 1.1, 1.2]}, "seebeck_mass_in_electron_masses": {"300 K": [1.1, 1.1, 1.2, 1.1], "600 K": [1.2, 1.2, 1.2, 1.1], "900 K": [1.2, 1.2, 1.2, 1.0]}, "highest_power_factor_over_relaxation_time_1e10_W_per_m_K2_s": {"300 K": 5.5, "600 K": 15, "900 K": 23}, "doping_at_that_power_factor_per_cm3": {"300 K": 2e+20, "600 K": 3e+20, "900 K": 4e+20}, "seebeck_coefficient_at_that_power_factor_microvolt_per_K": {"300 K": -97, "600 K": -144, "900 K": -160}, "with_a_coefficient_of_at_least_100_microvolt_per_K": {"highest_power_factor_over_relaxation_time_1e10_W_per_m_K2_s": {"300 K": 5.4}, "doping_at_that_power_factor_per_cm3": {"300 K": 2e+20}, "seebeck_coefficient_at_that_power_factor_microvolt_per_K": {"300 K": -100}}, "gap_of_these_bands_eV": 1.41}, "ground_state": {"method": "r²SCAN", "program": "dft", "energy_above_hull_meV_per_atom": 0, "magnetic_order": "none"}, "notes_on_the_results": {"notes": ["The bands have a gap of 1.41 eV, against a gap of 1.42 eV without spin–orbit coupling. r²SCAN puts empty f bands too low and filled ones too high, so these results would be unreliable if the narrow f bands of La lay near a band edge, which this calculation doesn't tell.", "The sums count the calculated bands' states within 1.2 eV of the band edges, with BoltzTraP2's limit on the Fermi function's argument (fd._FD_XMAX) set to 60. For the second set, our script finds the mean squared velocity at each energy in bins of 0.005 meV, on up to eight randomly shifted k-meshes.", "BoltzTraP2 interpolated the bands from 378 k-points that symmetry leaves distinct, and misses further points near the edges by about 1 meV. The crystal's lattice planes lie up to 15.7 Å apart, so each k-point near a band edge was put on a line of 16 across the zone, at right angles to those planes. As a check, the sums were repeated with lines of half as many, and with a Fourier series that is smoother from one line to the next, each time with other random shifts. That changes the given tables of Seebeck coefficients and conductivities by 5% or less, with a coefficient's size taken as at least 86 μV/K and at most 500. Any that it changes by over 5%, or doesn't give, is null, as is an axis's coefficient wherever its conductivity is. So is any mass or power factor that rests on one, or itself changes by over 10%, or whose best doping isn't settled.", "The undoped values hang on the gap, and the coefficient above all on the assumption that electrons and holes have the same relaxation time. At 900 K they hold only for a perfect crystal, since a real one's defects can outnumber so few carriers. At 300 and 600 K so few carriers cross the gap that they aren't given.", "The highest power factor is sought among the dopings of 10¹⁷ to 10²¹ per cm³ that give the coefficient the carriers' own sign, and leave the Fermi level within 0.5 eV of the gap. At 300 K its coefficient is under 100 μV/K in size, so the carriers' own conduction of heat would leave a poor thermoelectric."]}, "run_times": {"this_property": ["r²SCAN+SOC single point with band energies, 5 runs (18 atoms, 24 k-points): from 16 s (bands at 4 k-points) to 4.5 min (bands at 147 k-points) on 16 vCPUs, summing to 11 min.", "BoltzTraP2, band interpolation and Boltzmann transport, 3 runs (18 atoms, 14 bands): from 10 s (209 irreducible k-points) to 21 s (378 irreducible k-points) on 4 vCPUs (AMD EPYC), summing to 45 s.", "Together these used 3.1 vCPU-hours."]}}